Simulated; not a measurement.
{"formula": "CaCoP2O7", "space_group": "P2_1/c", "property": "band gap", "method": {"name": "HSE06, without phonons or spin–orbit coupling", "program": "dft", "known_error": "In our tests on 44 magnetic insulators of 3d metals, HSE06 missed the measured gap, mostly an edge of absorption, by 0.7 eV on average, and was usually too wide."}, "notes": ["Excitations within a partly filled d shell can absorb light far below this gap.", "Coordinates of k are in the reciprocal axes of the conventional cell.", "The remaining notes are on the crystal's structure and ground state.", "r²SCAN+U can choose the wrong magnetic order, or give one to a crystal that really has none."], "caution": "The crystal's structure or ground state is in some doubt; see the notes after the results.", "structure": {"cell": {"a": 5.192, "b": 8.115, "c": 13.513, "beta": 111.69}, "sites": [["Ca", "4e", 0.0147, 0.184, 0.227], ["Co", "4e", 0.2829, 0.6424, 0.6019], ["P", "4e", 0.33, 0.2093, 0.0227], ["P", "4e", 0.4261, 0.0239, 0.6706], ["O", "4e", 0.1136, 0.1952, 0.9108], ["O", "4e", 0.198, 0.041, 0.7146], ["O", "4e", 0.2462, 0.1083, 0.1021], ["O", "4e", 0.3108, 0.6171, 0.7643], ["O", "4e", 0.3143, 0.1007, 0.5529], ["O", "4e", 0.3724, 0.6711, 0.4659], ["O", "4e", 0.5027, 0.6528, 0.1577]], "relaxed_in": "r²SCAN+U (U = 2.3 eV on Co)", "starting_structure": "a guess, made by putting other elements into another crystal's structure, and relaxing or resizing it with learned potentials"}, "values": {"band_gap_eV": 5.02, "gap_type": "direct", "valence_top_at": "zone-boundary point k = (0, 0.5, 0)", "conduction_bottom_at": "zone-boundary point k = (0, 0.5, 0)", "least_direct_gap_eV": 5.02, "sizes_of_the_largest_moments_within_atomic_spheres_μB": {"Co": 2.6}}, "ground_state": {"method": "r²SCAN+U", "program": "dft", "energy_above_hull_meV_per_atom": 0, "band_gap_eV": 3.87, "magnetic_order": "antiferromagnetic", "kind_of_order_is_decided_in_this_method": false}, "notes_on_the_results": {"notes": ["The valence bands are as high at Γ, to within 0.01 eV.", "The remaining notes are on the crystal's structure and ground state.", "The magnetic order is undecided, since the lowest states are too close to rank with confidence."]}, "run_times": {"this_property": ["HSE06 single point with band energies (44 atoms, 18 k-points, bands at 6 k-points, spin-polarised): 2.6 min on 32 vCPUs (Intel Xeon)."]}}